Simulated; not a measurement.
{"formula": "Ir2Zn3Sn2", "space_group": "P6_3/mmc", "property": "Mössbauer parameters", "of": {"nucleus": "193Ir"}, "method": {"name": "r²SCAN", "program": "dft", "known_error": "These runs use's own PAW data, which differ from the ground state's."}, "notes": ["Spin–orbit coupling is left out, which can move the gradients at and beside Ir and Sn. In our tests it moved some heavy elements' by next to nothing, and Bi's in Bi₂Se₃ by over half."], "structure": {"cell": {"a": 4.288, "c": 15.52}, "sites": [["Ir", "2a", 0, 0, 0], ["Ir", "2c", "1/3", "2/3", 0.25], ["Zn", "2d", "1/3", "2/3", 0.75], ["Zn", "4e", 0, 0, 0.1682], ["Sn", "4f", "1/3", "2/3", 0.0731]], "relaxed_in": "r²SCAN", "starting_structure": "a calculated one, made by putting other elements into a structure from the Materials Project or the Crystallography Open Database and relaxing it with the learned potential PET-OMat"}, "values": {"sites": {"Ir1": {"isomer_shift_mm_per_s": 0.24, "quadrupole_splitting_mm_per_s": -2.81, "Vzz_1e21_V_per_m2": -18.2, "asymmetry": 0, "Vzz_axis": "along c (towards a neighbouring Zn)"}, "Ir2": {"isomer_shift_mm_per_s": 0.08, "quadrupole_splitting_mm_per_s": -0.97, "Vzz_1e21_V_per_m2": -6.3, "asymmetry": 0, "Vzz_axis": "along c (towards a neighbouring Sn)"}}, "mean_isomer_shift_mm_per_s": 0.16}, "ground_state": {"method": "r²SCAN", "program": "dft", "energy_above_hull_meV_per_atom": 7, "magnetic_order": "none"}, "notes_on_the_results": {"notes": ["The parameters are for atoms at rest. Velocities are for the γ ray of 73 keV. The splitting has the sign of eQVzz, for the ground level's tabulated quadrupole moment Q of +751 mb (Stone, IAEA, INDC(NDS)-0833, 2021). A site's number counts its element's sites in the structure's order.", "By Löwdin's projections in the DFT code, Ir1's d orbitals hold 8.33 electrons, and dxy + dx²−y² − (dxz + dyz)/2 − dz² is −0.07, with z along the axis of Vzz; Ir2's d orbitals hold 8.58 electrons, and dxy + dx²−y² − (dxz + dyz)/2 − dz² is +0.09, with z along the axis of Vzz. These counts move charge from anions to cations, so they compare only between sites with like neighbours, and to about 0.03 electron. A positive imbalance makes Vzz more positive, but uneven p orbitals, which aren't counted, often outweigh it.", "The isomer shift is against Ir metal, from the density at the nucleus by a straight line that is fitted to the measured shifts of 7 sites. So few sites make the known error itself unsure, and five of them are complex ions, which we calculated in salts of our own choice."]}, "run_times": {"this_property": ["r²SCAN single point with electric field gradients (14 atoms, 900 k-points): 23 s on 4 vCPUs (AMD EPYC).", "r²SCAN single point with electric field gradients on a coarser k-mesh as a check (14 atoms, 576 k-points): 52 s on 4 vCPUs (Intel Xeon).", "r²SCAN single point (14 atoms, 576 k-points): 47 s on 4 vCPUs (AMD EPYC).", "Together these used 8.1 vCPU-minutes."]}}